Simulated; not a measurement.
{"formula": "Ni12SiAs3", "space_group": "P4/mmm", "property": "plasma frequency and Fermi velocity", "method": {"name": "r²SCAN", "program": "The DFT code and BoltzTraP2 26.3.1", "known_error": "In our tests on 28 metals, its plasma frequencies missed the measured ones by 13% in the median and were mostly too high, most of all in the magnets Fe and FeSn, at 1.7 and 2.6 times the measured."}, "notes": ["BoltzTraP2 interpolated the bands from 784 irreducible k-points. The sums over the Fermi surface are at 300 K, without spin–orbit coupling. The plasma frequency is Drude's, unscreened. All electrons are taken to have one mean free path λ, which isn't calculated. Correlations that make electrons heavier are left out.", "These are the figures of the magnetic order that is given, and can change much with that order."], "caution": "The crystal's structure or ground state is in some doubt; see the notes after the results.", "values": {"plasma_frequency_eV": 3.07, "rms_fermi_velocity_1e5_m_per_s": 2.34, "resistivity_times_mean_free_path_1e-16_ohm_m2": 13.5, "lowest_plasma_frequency_eV": 2.36, "highest_plasma_frequency_eV": 3.36, "resistivity_times_mean_free_path_along_best_axis_1e-16_ohm_m2": 11.0, "resistivity_times_mean_free_path_along_worst_axis_1e-16_ohm_m2": 24.7, "spin_polarisation_of_current_percent": 21}, "structure": {"cell": {"a": 3.527, "c": 14.153}, "sites": [["Ni", "1a", 0, 0, 0], ["Ni", "1b", 0, 0, 0.5], ["Ni", "2g", 0, 0, 0.2471], ["Ni", "4i", 0, 0.5, 0.1196], ["Ni", "4i", 0, 0.5, 0.3732], ["Si", "1c", 0.5, 0.5, 0], ["As", "1d", 0.5, 0.5, 0.5], ["As", "2h", 0.5, 0.5, 0.2463]], "relaxed_in": "r²SCAN", "starting_structure": "a calculated one from the Alexandria database"}, "ground_state": {"method": "r²SCAN", "program": "dft", "energy_above_hull_meV_per_atom": 58, "magnetic_order": "ferromagnetic", "kind_of_order_is_decided_in_this_method": false}, "notes_on_the_results": {"notes": ["The plasma frequency is 3.36 eV in the ab plane and 2.36 along c, with a root mean square of 3.07.", "The resistivity times λ is 11.0 × 10⁻¹⁶ Ω m² in the ab plane and 24.7 along c, with a harmonic mean of 13.5.", "The mean plasma frequency is 2.39 eV for the majority spin and 1.92 eV for the minority spin, which add in squares. In these sums the two spins have 0.44 and 0.29 states per eV and atom, with root-mean-square velocities of 2.34 and 2.33 × 10⁵ m/s. With one relaxation time, the current's spin polarisation is 21%, in favour of the majority spin.", "The remaining notes are on the crystal's structure and ground state.", "The magnetic order is undecided, since the lowest states are too close to rank with confidence. DFT often gives a metal weak moments that the real one lacks, so this one's may not be real."]}, "run_times": {"this_property": ["r²SCAN single point with band energies, 9 runs (16 atoms, 1,176 k-points, spin-polarised): from 37 s (bands at 57 k-points) to 2.9 min (bands at 320 k-points) on 16 vCPUs, summing to 16 min.", "BoltzTraP2, band interpolation and Boltzmann transport, 4 runs (16 atoms, 28 bands): from 7 s (128 irreducible k-points) to 11 s (784 irreducible k-points) on 4 vCPUs (AMD EPYC), summing to 36 s.", "Together these used 4.3 vCPU-hours."]}}